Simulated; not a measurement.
{"formula": "Ca2PtIn", "space_group": "P4/mmm", "property": "electric field gradients and quadrupole couplings", "method": {"name": "r²SCAN", "program": "dft", "known_error": "These runs use's own PAW data, which differ from the ground state's."}, "notes": ["The gradients are for atoms at rest. Vzz is the tensor's principal value of largest size. A coupling is the size of eQVzz/h, for the isotope's tabulated quadrupole moment Q (Stone, IAEA, INDC(NDS)-0833, 2021).", "Spin–orbit coupling is left out, which can move the gradients at and beside Pt and In. In our tests it moved some heavy elements' by next to nothing, and Bi's in Bi₂Se₃ by over half.", "We haven't compared a gradient at Pt with measurement, so the known error doesn't cover it."], "caution": "Some of these results are doubtful; see the notes after them.", "structure": {"cell": {"a": 3.527, "c": 7.864}, "sites": [["Ca", "2g", 0, 0, 0.2133], ["Pt", "1c", 0.5, 0.5, 0], ["In", "1d", 0.5, 0.5, 0.5]], "relaxed_in": "r²SCAN", "starting_structure": "a calculated one from the Alexandria database"}, "values": {"sites": {"Ca": {"Vzz_1e21_V_per_m2": 0.4, "asymmetry": 0.0, "isotope": "43Ca", "quadrupole_coupling_size_MHz": 0.392, "highest_NQR_line_MHz": 0.084}, "Pt": {"Vzz_1e21_V_per_m2": -6.04, "asymmetry": 0.0, "Vzz_axis": "along c"}, "In": {"Vzz_1e21_V_per_m2": -4.6, "asymmetry": 0.0, "isotope": "115In", "quadrupole_coupling_size_MHz": 85.8, "highest_NQR_line_MHz": 14.3}}}, "ground_state": {"method": "r²SCAN", "program": "dft", "energy_above_hull_meV_per_atom": 81, "magnetic_order": "none"}, "notes_on_the_results": {"notes": ["By Löwdin's projections in the DFT code, Pt's d orbitals hold 9.20 electrons, and dxy + dx²−y² − (dxz + dyz)/2 − dz² is 0.00, with z along the axis of Vzz. These counts move charge from anions to cations, so they compare only between sites with like neighbours, and to about 0.03 electron. A positive imbalance makes Vzz more positive, but uneven p orbitals, which aren't counted, often outweigh it.", "The gradient at Pt is what is left of large parts that cancel.", "At Ca and In, a coarser mesh of k-points may change the gradient by up to a quarter, or by 0.04 × 10²¹ V/m² where it is small."]}, "run_times": {"this_property": ["r²SCAN single point with electric field gradients (4 atoms, 10,368 k-points): 2.8 min on 4 vCPUs (Intel Xeon).", "r²SCAN single point with electric field gradients on a coarser k-mesh as a check (4 atoms, 4,046 k-points): 19 s on 4 vCPUs (Intel Xeon).", "r²SCAN single point (4 atoms, 2,028 k-points): 19 s on 4 vCPUs (AMD EPYC).", "Together these used 14 vCPU-minutes."]}}